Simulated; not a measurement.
{"material": "amorphous Zn₅₁In₃₃Mg₁₆ oxide", "nominal_atomic_percent": {"In": 15.24, "Mg": 7.39, "O": 53.81, "Zn": 23.56}, "how_its_cells_were_made": "The learned potential PET-MAD-S 1.6 cooled 6 melts of about 101 atoms (starting temperature 2700 to 3200 K) at 60 to 71 K/ps, with its pressure corrected to DFT's, to 45% of their starting temperature, and then to 300 K in a few ps. VASP, in r²SCAN+rVV10 without spin, then relaxed each glass's atoms and volume at 0 K. Springs kept the hot anions from pairing. So fast a quench leaves more disorder than a real glass has, and the composition may really crystallise or unmix.", "cell": "Number 3 of 6. One cell's values scatter about the glass's.", "atoms_in_the_cell": {"In": 16, "Mg": 7, "O": 55, "Zn": 24}, "structure": {"method": "A learned potential's quench, last relaxed in r²SCAN+rVV10 by our DFT code.", "cubic_cell_side_angstrom": 11.016, "positions_angstrom": {"In": [[1.56, 3.18, 0.14], [5.1, 6.19, 5.94], [7.43, 0.95, 7.33], [6.86, 8.01, 2.6], [3.83, 8.05, 2.8], [0.44, 8.85, 10.4], [2.27, 10.9, 1.4], [4.3, 8.88, 10.5], [2.63, 6.39, 8.32], [7.83, 8.45, 6.74], [2.56, 2.3, 4.02], [5.73, 11.01, 4.36], [2.58, 3.47, 7.46], [1.94, 0.47, 8.54], [4.78, 2.47, 1.63], [5.49, 3.23, 5.1]], "Mg": [[1.09, 10.09, 4.63], [5.48, 3.24, 8.49], [7.94, 5.26, 8.02], [0.12, 4.71, 5.81], [3.94, 5.92, 0.48], [3.5, 9.31, 6.96], [9.78, 7.27, 4.89]], "O": [[6.07, 9.99, 10.57], [9.26, 5.85, 9.7], [1.04, 2.1, 7.54], [3.71, 1.98, 8.65], [1.6, 0.74, 3.24], [3.65, 7.42, 6.73], [6.68, 1.55, 1.53], [9.84, 5.37, 4.42], [9.26, 8.81, 10.5], [8.21, 3.57, 0.62], [5.34, 9.67, 2.87], [4.73, 10.47, 6.05], [1.37, 5.16, 7.24], [6.59, 4.66, 9.39], [7.59, 0.31, 5.14], [7.68, 10.05, 7.91], [1.21, 3.97, 4.31], [7.71, 6.49, 1.44], [2.34, 5.01, 10.48], [0.01, 7.42, 0.91], [4.23, 4.77, 4.42], [0.92, 7.58, 8.75], [10.85, 8.56, 4.11], [5.88, 2.19, 6.8], [2.81, 3.18, 2.01], [1.54, 1.14, 10.76], [1.69, 10.01, 6.57], [2.69, 6.34, 2.08], [4.25, 4.81, 7.76], [5.44, 7.01, 3.88], [10.72, 2.93, 9.87], [5.23, 4.54, 1.19], [0.05, 10.39, 1.46], [10.34, 0.06, 4.59], [4.08, 6.96, 9.73], [0.19, 10.41, 9.0], [0.13, 4.37, 1.25], [5.0, 7.63, 1.12], [2.37, 9.14, 0.23], [6.46, 1.63, 9.26], [9.86, 7.79, 6.86], [6.71, 6.95, 7.55], [3.69, 10.2, 8.8], [8.83, 0.51, 10.65], [4.18, 0.64, 0.72], [3.41, 2.45, 5.85], [7.99, 8.16, 4.67], [6.95, 3.9, 3.62], [9.03, 2.12, 6.88], [9.69, 4.77, 7.2], [9.64, 2.39, 3.28], [4.76, 1.76, 3.67], [6.71, 4.78, 6.16], [2.28, 9.29, 3.1], [7.98, 9.78, 2.36]], "Zn": [[7.96, 2.77, 2.39], [9.2, 10.14, 0.99], [4.87, 0.59, 9.8], [10.63, 4.11, 3.07], [8.15, 4.76, 4.95], [10.61, 0.97, 10.18], [0.24, 9.06, 7.39], [10.7, 0.81, 2.8], [10.52, 6.29, 8.22], [5.63, 5.26, 2.97], [0.57, 8.49, 2.4], [9.28, 1.55, 5.11], [7.85, 9.94, 9.79], [9.09, 7.06, 0.24], [2.6, 4.92, 3.3], [1.2, 5.97, 0.78], [8.95, 9.85, 4.12], [10.35, 2.99, 7.96], [6.96, 5.03, 0.3], [9.76, 4.32, 10.79], [5.52, 6.15, 8.85], [6.11, 10.71, 1.37], [4.28, 1.05, 6.94], [7.59, 1.97, 10.75]]}}, "density": {"method": "The volume that VASP's r²SCAN+rVV10 gave after the learned potential's quench.", "known_error": "It was 4% from the measured density (root mean square) in 45 oxide glasses and dense films.", "g_per_cm3": 5.54}, "thermal_conductivity": {"method": "Calculated by the harmonic theory of Allen and Feldman, in r²SCAN+rVV10 without spin, by our plane-wave PAW DFT code. That relaxed the cell's atoms again at its volume, to 0.003 eV/Å, and found its force constants by perturbation theory, at 500 eV and Γ. They were interpolated to 4×4×4 wavevectors, with the long-ranged forces of the Born charges. A mode's diffusivity sums its couplings to the others by the heat flux, and we gave that sum's delta function a Gaussian's standard deviation of 0.98 meV, which is four spacings of the lower half of the modes. The modes have Bose–Einstein statistics, and the structure is frozen at every temperature. Anharmonicity, the long free paths of sound waves, any electrons' heat and a film's interfaces are left out.", "known_error": "It usually reads low, and it failed its check on films. For about 55 bulk oxide glasses at room temperature, it gave a median 0.8 of the measured value, and 0.65 to 1.1 for eight in ten. About a quarter of those were measured as diffusivities, which we multiplied by our own heat capacities. For 19 oxide and nitride films the median was 0.8 too, but that range was 0.5 to 1.6, and it predicted the changes between one laboratory's films no better than assuming none. In–Zn and In–Ga–Zn oxides read 0.45 to 0.75, and no oxide of Hf or Zr could be checked. Other temperatures are nearly unchecked, and the cold values can be much lower still, as Si₃N₄'s was at 100 K.", "at_300_k_w_per_m_k": 0.715, "along_x_y_and_z_at_300_k_w_per_m_k": [0.741, 0.756, 0.648], "by_temperature_w_per_m_k": {"100 K": 0.42, "150 K": 0.541, "200 K": 0.623, "250 K": 0.678, "300 K": 0.715, "400 K": 0.759, "500 K": 0.782, "600 K": 0.796}}, "dielectric_response": {"method": "Perturbation theory in r²SCAN+rVV10 by our DFT code, on a shifted 2×2×2 mesh, with the ions' part from the harmonic modes at Γ. One soft mode can dominate that part in a cell.", "known_error": "These weren't themselves checked against measurements. In 356 oxide cells both constants were a median 2% above those of a method in VASP, whose static constant erred by about 25% against measured oxides. That one was 1.6 to 1.8 times too high for five of nine films with much La or Zr, and only 0.4 to 0.6 of the four highest measured constants, those of Nb₂O₅, SrTa₂O₆, LaLuO₃ and a bismuth borate.", "electronic_dielectric_constant": 4.14, "static_dielectric_constant": 12.6, "mean_born_charges_e": {"In": 3.1, "Mg": 2.01, "O": -2.05, "Zn": 2.04}}, "run_times": ["r²SCAN+rVV10 relaxation, perturbation theory with a field and Allen–Feldman sums in our DFT code (102 atoms): 816 s on 16 vCPUs (AMD EPYC)."]}